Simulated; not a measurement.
{"formula": "LaHf2Rh2", "space_group": "I4/mmm", "property": "electric field gradients and quadrupole couplings", "method": {"name": "r²SCAN", "program": "dft", "known_error": "In our tests on 74 crystals, 83 quadrupole couplings of various elements lay typically 10% from the measured ones, and within 25% four times in five, though small ones can be far off."}, "notes": ["The gradients are for atoms at rest. Vzz is the tensor's principal value of largest size. A coupling is the size of eQVzz/h, for the isotope's tabulated quadrupole moment Q (Stone, IAEA, INDC(NDS)-0833, 2021).", "Spin–orbit coupling is left out, which can move the gradients at and beside Hf. In our tests it moved some heavy elements' by next to nothing, and Bi's in Bi₂Se₃ by over half."], "caution": "Some of these results are doubtful; see the notes after them.", "values": {"sites": {"La": {"Vzz_1e21_V_per_m2": 4.48, "asymmetry": 0.0, "Vzz_axis": "along c", "isotope": "139La", "quadrupole_coupling_size_MHz": 22.3, "highest_NQR_line_MHz": 4.78}, "Hf": {"Vzz_1e21_V_per_m2": 23.0, "asymmetry": 0.0, "isotope": "177Hf", "quadrupole_coupling_size_MHz": 1872, "highest_NQR_line_MHz": 401}, "Rh": {"Vzz_1e21_V_per_m2": -8.24, "asymmetry": 0.0}}}, "structure": {"cell": {"a": 4.511, "c": 10.951}, "sites": [["La", "2a", 0, 0, 0], ["Hf", "4d", 0, 0.5, 0.25], ["Rh", "4e", 0, 0, 0.3774]], "relaxed_in": "r²SCAN", "starting_structure": "a calculated one from the Alexandria database"}, "ground_state": {"method": "r²SCAN", "program": "dft", "energy_above_hull_meV_per_atom": 53, "magnetic_order": "none"}, "notes_on_the_results": {"notes": ["At Hf and Rh, a coarser mesh of k-points may change the gradient by up to a quarter, or by 0.04 × 10²¹ V/m² where it is small."]}, "run_times": {"this_property": ["r²SCAN single point with electric field gradients (5 atoms, 3,888 k-points): 11 s on 16 vCPUs (AMD EPYC).", "r²SCAN single point with electric field gradients (5 atoms, 1,600 k-points): 22 s on 4 vCPUs (AMD EPYC).", "Together these used 4.4 vCPU-minutes."]}}